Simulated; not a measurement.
{"formula": "PdAs2O6", "space_group": "P-31m", "property": "surface energy and band edges", "of": {"face": "(0 0 0 1)", "termination": "half a plane of Pd, with 3 O at 1.33 Å beneath it as cut"}, "method": {"name": "r²SCAN on a slab, with HSE06 for the band edges that are marked so", "program": "dft", "known_error": "Magnets with a gap are untested, and on ten faces of other crystals ionisation energies were on average 0.8 eV too low in r²SCAN and 0.4 eV off in HSE06, and up to 1.7 and 1.1 too low."}, "notes": ["The slab was started in the crystal's magnetic order, and no other was tried at the face.", "The band edges are the crystal's own, and leave out the face's states in the gap.", "The moments are sizes, for each element's outermost atoms, however deep those lie. Each is within a sphere whose radius is about 0.4 of its atom's shortest bond, so a change in that bond at the face changes the value by that alone.", "The cut leaves half of one plane on each side, and a face that ends in a whole plane can have very different values.", "The cut breaks 14.8 Pd–O (2.24 Å) bonds per nm², for the two new faces together.", "The slab's atoms weren't shaken in DFT, so any distortion that orders the orbitals at the face may have been missed. In our tests with a U on six faces whose ions have a choice of orbitals, shaking lowered two surface energies, by 12 and 23%.", "The slab is bare and stoichiometric. A learned potential (PET-OMat) chose its cut and starting positions, from which r²SCAN relaxed it, with its middle held. A reconstruction may have been missed.", "The remaining notes are on the crystal's structure and ground state.", "r²SCAN can choose the wrong magnetic order, or give one to a crystal that really has none."], "caution": "The crystal's structure or ground state is in some doubt; see the notes after the results.", "structure": {"cell": {"a": 4.842, "c": 4.688}, "sites": [["Pd", "1a", 0, 0, 0], ["As", "2d", "1/3", "2/3", 0.5], ["O", "6k", 0.3719, 0, 0.2838]], "relaxed_in": "r²SCAN", "starting_structure": "a calculated one from the Materials Project", "slab": {"atoms": 108, "thickness_A": 28.1, "surface_cell": {"a": 4.84, "b": 8.39, "gamma": 90.0}}}, "values": {"surface_energy_J_per_m2": 0.93, "ionisation_energy_eV": 6.04, "electron_affinity_eV": 4.13, "ionisation_energy_hse06_eV": 6.75, "electron_affinity_hse06_eV": 3.29, "gap_at_face_eV": 0.85, "empty_surface_states_below_conduction_bottom_eV": 1.06, "tensile_surface_stress_averaged_over_directions_N_per_m": -1.2, "outer_atoms_move_out_from_slab_middle_A": {"Pd": -0.42}, "moment_within_spheres_of_topmost_atoms_μB": {"Pd": 1.1}, "their_moment_within_spheres_in_the_crystal_μB": {"Pd": 1.36}}, "ground_state": {"method": "r²SCAN", "program": "dft", "energy_above_hull_meV_per_atom": 0, "magnetic_order": "antiferromagnetic"}, "notes_on_the_results": {"notes": ["The remaining notes are on the crystal's structure and ground state.", "Without a U, the gap in r²SCAN of a compound with moments on an open d shell can be several times too narrow."]}, "run_times": {"this_property": ["The learned potential PET-OMat, first guess at the structure, which DFT may not use (18 atoms): 8 s on 4 vCPUs (AMD EPYC).", "The learned potential PET-OMat, screening and relaxations of candidate slabs, 4 runs: from 1.9 min (at most 96 atoms, 1 face) to 7.4 min (at most 96 atoms, 7 faces) on 16 vCPUs (AMD EPYC), summing to 17 min.", "r²SCAN relaxation in a fixed cell, 4 runs (spin-polarised, cell with vacuum): from 39 s (54 atoms, 8 k-points, 6 steps) to 6.5 min (108 atoms, 16 k-points, 6 steps) on 16 vCPUs (AMD EPYC), summing to 9.7 min.", "r²SCAN single point (108 atoms, 36 k-points, spin-polarised, cell with vacuum): 14 s on one H100 GPU.", "r²SCAN single point, 4 runs (spin-polarised): from 23 s (36 atoms, 96 k-points) to 3.2 min (18 atoms, 1,152 k-points) on 16 vCPUs (AMD EPYC), summing to 6.7 min.", "r²SCAN single point (18 atoms, 162 k-points, spin-polarised): 81 s on 4 vCPUs (Intel Xeon Platinum 8124M).", "r²SCAN relaxation in a fixed cell, 3 runs (spin-polarised, cell with vacuum): from 72 s (108 atoms, 15 k-points, 2 steps) to 13 min (162 atoms, 16 k-points, 7 steps) on 16 vCPUs (AMD EPYC), summing to 17 min.", "r²SCAN single point, 6 runs (spin-polarised, cell with vacuum): from 37 s (54 atoms, 8 k-points) to 14 min (162 atoms, 36 k-points) on 16 vCPUs (AMD EPYC), summing to 22 min.", "HSE06 single point with band energies (18 atoms, 48 k-points, bands at 5 k-points, spin-polarised): 28 s on 16 vCPUs (AMD EPYC).", "r²SCAN single point with band energies (18 atoms, 48 k-points, bands at 1 k-point, spin-polarised): 8 s on 4 vCPUs (AMD EPYC).", "r²SCAN single point with band energies, 2 runs (bands at 22 k-points, spin-polarised, cell with vacuum): 3.0 min (90 atoms, 18 k-points) and 3.2 min (108 atoms, 24 k-points) on 16 vCPUs (AMD EPYC).", "HSE06 single point (108 atoms, 10 k-points, spin-polarised, cell with vacuum): 74 min on 32 vCPUs (Intel Xeon).", "HSE06 single point, 2 runs (8 k-points, spin-polarised, cell with vacuum): 7.3 min (72 atoms) and 8.3 min (54 atoms) on 16 vCPUs (AMD EPYC).", "Together these used 65 vCPU-hours and 14 s of an H100.", "These runs were for 3 cuts of its faces together."]}}